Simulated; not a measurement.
{"formula": "C4H6MnN6O3", "space_group": "P2_1/c", "property": "lattice thermal conductivity", "of": {"temperature_K": 300}, "method": {"name": "the phonons' Boltzmann equation with three-phonon, four-phonon and isotope scattering but none by spins, and wave-like tunnelling between branches, on forces from r²SCAN+rVV10", "program": "The DFT code, phono3py 4.13 and FourPhonon 1.3, with our own scripts for the force constants", "known_error": "In our tests near 300 K, some in PBEsol, crystals that were too anharmonic for this method or had imaginary modes came out at 0.3 to 4 times the measured value."}, "notes": ["An element's sites are numbered in the order in which the structure lists them.", "Wavevectors q are in the reciprocal axes of the conventional cell.", "The remaining notes are on the crystal's structure and ground state.", "Without a U, the gap in r²SCAN+rVV10 of a compound with moments on an open d shell can be several times too narrow.", "r²SCAN+rVV10 can choose the wrong magnetic order, or give one to a crystal that really has none."], "caution": "Some of these results are doubtful; see the notes after them.", "structure": {"cell": {"a": 7.406, "b": 11.062, "c": 12.046, "beta": 118.79}, "sites": [["Mn", "2a", 0, 0, 0], ["Mn", "2d", 0.5, 0, 0.5], ["C", "4e", 0.0696, 0.142, 0.3814], ["C", "4e", 0.1167, 0.1036, 0.7799], ["C", "4e", 0.1441, 0.2415, 0.6521], ["C", "4e", 0.2222, 0.6322, 0.1047], ["O", "4e", 0.339, 0.5422, 0.5885], ["O", "4e", 0.4784, 0.6602, 0.4449], ["O", "4e", 0.3847, 0.6017, 0.8216], ["N", "4e", 0.0448, 0.063, 0.8397], ["N", "4e", 0.1, 0.1709, 0.0907], ["N", "4e", 0.127, 0.6546, 0.1686], ["N", "4e", 0.2001, 0.1408, 0.714], ["N", "4e", 0.2474, 0.134, 0.4187], ["N", "4e", 0.3206, 0.6145, 0.0543], ["H", "4e", 0.3719, 0.6958, 0.3674], ["H", "4e", 0.3775, 0.598, 0.5397], ["H", "4e", 0.2358, 0.5907, 0.7709], ["H", "4e", 0.4015, 0.035, 0.0836], ["H", "4e", 0.5683, 0.0833, 0.7397], ["H", "4e", 0.5713, 0.7274, 0.4885]], "relaxed_in": "r²SCAN+rVV10", "starting_structure": "a measured one from the Crystallography Open Database"}, "values": {"conductivity_W_per_m_K": null}, "ground_state": {"method": "r²SCAN+rVV10", "program": "dft", "energy_above_hull_meV_per_atom": 230, "magnetic_order": "antiferromagnetic"}, "notes_on_the_results": {"notes": ["The conductivity isn't settled, since at 300 K the calculated widths of its phonons are on average 79.3% of their frequencies, counting none as over 100%, and we trust this perturbation theory only up to 8%. Without four-phonon scattering, whose calculated rates are unsure once they are so high, the mean width would be 9.2%. The fitted force constants give no imaginary phonon.", "Much of the heat would pass by tunnelling between modes, which this method overestimates in a crystal of weakly bound layers, chains or molecules. The solution itself came to 2.17 W/(m K), as a mean over directions. That and the figures below may be far off, and count as no values. In our tests, crystals that were too anharmonic mostly came out at 0.4 to 0.9 times their measured conductivities, but CuI at 4 times. The force constants were fitted to the forces in 36 randomly displaced supercells, with Born charges found by perturbation theory with PBEsol+U, on the crystal as relaxed in that, with a U of 3.9 eV on Mn.", "By direction, the solution came to 2.63 W/(m K) along a, 1.74 along b and 2.11 along c. The lowest isn't settled, since much of it is tunnelling between modes, which this method overestimates across weakly bound layers or chains.", "The forces are those of the antiferromagnetic state that was calculated, at 0 K. Its spins then have less symmetry than the crystal, so the fit averages the force constants over their domains, and misses the harmonic forces by 0.3%. Heat that the spins carry is left out, and so is their scattering of phonons. That scattering would lower the lattice's part, above all where the spins are disordered. In our test at 300 K, MnF₂, MnO and MnTe, and NiO and Fe₂O₃ with a U, came out at 0.7 to 1.4 times their measured conductivities, but Cr₂O₃ at 3.4 times.", "The heat capacity is 2.16 MJ/(m³ K). In displacements as large as classical thermal motion's, the cubic forces are 17% of the harmonic ones. The strongest bonds set that figure, which says little of a loosely held atom. Over all the modes, most of which carry little heat, the phonons' widths are on average 79.3% of their frequencies, and would be 9.2% without four-phonon scattering. Four-phonon collisions make 85% of the scattering of those that carry the heat.", "Half of the heat is carried by phonons below 42 cm⁻¹, and nine tenths below 219, in a spectrum that reaches 3696 and whose widest gap runs from 2310 to 3324. Half is carried by free paths of over 0.16 nm, in modes that hold 0.89% of the heat capacity. Half is carried by phonons that are faster than 1.7 km/s, and half by those that live longer than 0.14 ps. These medians follow whichever modes still carry the heat, so more scattering can raise them.", "By frequency, in steps of 50 cm⁻¹ from zero, the shares of the heat are 54, 9, 8, 14, 8 and 2%, with 4% above 300. By branch, counted from the lowest at each wavevector, the first 6 carry 18, 30, 5, 1, 1 and 1%, and the other 234 together 44%.", "These are the 8 modes with the largest shares of the heat on this mesh of 45 wavevectors, each with its number of equivalent wavevectors, its frequency, speed and lifetime, and their joint share: branch 2 at q = (0, 0, 1/3), ×2, 28 cm⁻¹, 2.2 km/s, 0.76 ps, 11.3%; branch 2 at q = (0, 1/3, 0), ×2, 27 cm⁻¹, 2.1 km/s, 0.46 ps, 6.7%; branch 2 at q = (0, 1/3, 1/3), ×4, 29 cm⁻¹, 1.7 km/s, 0.45 ps, 6.3%; branch 1 at q = (1/5, 0, 0), ×2, 20 cm⁻¹, 1.9 km/s, 0.48 ps, 4.7%; branch 3 at q = (1/5, 0, 0), ×2, 42 cm⁻¹, 3.3 km/s, 0.14 ps, 4.1%; branch 1 at q = (1/5, 0, −1/3), ×2, 24 cm⁻¹, 1.9 km/s, 0.34 ps, 3.5%; branch 1 at q = (0, 0, 1/3), ×2, 23 cm⁻¹, 1.9 km/s, 0.27 ps, 3.0%; branch 2 at q = (1/5, 0, −1/3), ×2, 25 cm⁻¹, 2.0 km/s, 0.20 ps, 2.5%. The modes nearest Γ also stand for the longer waves that the mesh misses, so their shares, and those of the lowest frequencies, depend on the mesh. The four-phonon rates are sampled at random, so the lifetime and share of a mode that is scattered mostly that way can be far off.", "It would be 8% higher without four-phonon scattering, the same with one isotope of each element, and the same by relaxation times. Tunnelling between modes gives 99% of it, or 2.2 W/(m K), which is left out of the shares of the heat above. In grains of 100 nm, whose walls scatter every phonon, it is 2.17 W/(m K), or 100% as much. That includes 2.2 W/(m K) of tunnelling, which was calculated again with the walls' scattering added to the modes' widths. Of the heat in those grains, tunnelling aside, half is carried below 42 cm⁻¹ and nine tenths below 220, and the lowest three branches carry 53%. Tunnelling isn't calculated again for the mean values without four-phonon scattering and with one isotope of each element, but is held at 2.2 W/(m K).", "By the fitted force constants, the lowest optical mode at Γ is 43 cm⁻¹, with 40% of its kinetic energy on N (12% on N3 and 11% on N5), 22% on C, 21% on Mn (21% on Mn2) and 12% on O; and the lowest mode of the waves that double the cell, at q = (0, 1/2, 0), is 29 cm⁻¹, moving the atoms mostly along a, with 35% of its kinetic energy on N, 23% on Mn (13% on Mn1), 21% on O and 18% on C. Under 40 cm⁻¹ the fit can be off by tens of cm⁻¹, and can hide a weak instability. A mode can be low because its atoms are heavy, so these shares needn't show which atom is held most loosely.", "At 300 K its phonons are strongly damped. Heat then also shifts their frequencies, which is left out, and can change the value by a third or more. The widths and the four-phonon share may be too high, and the conductivity too low, since the crystal has stiff bonds, with phonons up to 3696 cm⁻¹, and where such bonds swing, as in a molecular ion, this method can overstate four-phonon scattering. Hydrogen's zero-point motion is large, and its effect on the force constants is left out. In our test, r²SCAN gave LiH 1.5 times its measured conductivity, and NaH 3 times a pressed pellet's.", "In its harmonic spectrum, by frozen waves, a mode at Γ or on the zone's boundary is too soft, beside the calculation's noise, to be sure of its frequency or that it's real.", "The remaining notes are on the crystal's structure and ground state.", "The crystal's relaxation moved far from the starting structure.", "Its volume ends 8% smaller than in the measured structure from which it began. The calculation leaves out thermal and zero-point expansion."]}, "run_times": {"this_property": ["Drawing of randomly displaced supercells: 82 s on 4 vCPUs (AMD EPYC).", "r²SCAN+rVV10 single point, 38 runs (spin-polarised): from 49 s (480 atoms, 1 k-point) to 9.1 min (800 atoms, 1 k-point) on 16 vCPUs, summing to 2.1 h.", "r²SCAN+rVV10 single point, 2 runs (800 atoms, 2 k-points, spin-polarised): 4.2 to 5.7 min each on 32 vCPUs (Intel Xeon).", "PBEsol+U single point (160 atoms, 6 k-points, spin-polarised): 27 s on 16 vCPUs (AMD EPYC).", "PBEsol+U relaxation, 2 runs (160 atoms, spin-polarised): 69 s (3×3×3 k-mesh, 2 steps) and 4.5 min (6 k-points, 11 steps) on 16 vCPUs.", "PBEsol+U single point with band energies, 2 runs (160 atoms, 3×3×3 k-mesh, spin-polarised): 3.3 min (bands at 40 k-points) and 5.8 min (bands at 41 k-points) on 16 vCPUs (AMD EPYC).", "PBEsol+U DFPT permittivity and Born charges with their ground state (160 atoms, 6 k-points, further k-points of its own for the field's response, spin-polarised): 2.3 min on 16 vCPUs (AMD EPYC).", "phono3py and FourPhonon, phonon Boltzmann transport with three-phonon scattering and randomly sampled four-phonon processes, after a fit of force constants to given forces (80 atoms, 45 three-phonon q-points): 64 min on 16 vCPUs (Intel Xeon).", "Together these used 61 vCPU-hours."]}}